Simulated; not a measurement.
{"formula": "Ca2Ir2In3", "space_group": "C2/m", "property": "Bader charges", "method": {"name": "r²SCAN, with Bader's analysis of the density", "program": "our DFT code", "known_error": "In our tests on over 100 crystals, our DFT code's and VASP's mean charges of an element differed by 0.01 e in the median, and by about 0.3 e at most, in perchlorates, where our DFT code's match a calculation with all the electrons."}, "notes": ["Sites are numbered by element in the order of the structure's list, and are given only where an element's atoms differ by 0.05 e or more.", "A Bader charge is not an oxidation state: in a salt it's usually smaller, and in an alloy it also counts how the atoms share the space.", "Our own script averages the atoms' charges, and gives any maximum of the density on a bond between two like atoms of a non-metal or metalloid to those atoms.", "Electrons between the atoms, as in an electride, count as an atom's unless the density has a maximum there.", "The values leave out spin–orbit coupling."], "values": {"mean_charges_e": {"Ca": 1.38, "Ir": -1.58, "In": 0.13}, "charges_of_unlike_sites_e": {"In1": 0.25, "In2": 0.08}, "mean_basin_volumes_Å3": {"Ca": 14.2, "Ir": 28.8, "In": 23.3}}, "structure": {"cell": {"a": 10.438, "b": 4.288, "c": 7.581, "beta": 113.21}, "sites": [["Ca", "4i", 0.3491, 0, 0.2122], ["Ir", "4i", 0.3699, 0, 0.7965], ["In", "2a", 0, 0, 0], ["In", "4i", 0.1367, 0, 0.4506]], "relaxed_in": "r²SCAN", "starting_structure": "a calculated one from the Open Quantum Materials Database"}, "ground_state": {"method": "r²SCAN", "program": "our DFT code", "energy_above_hull_meV_per_atom": 36, "magnetic_order": "none"}, "run_times": {"this_property": ["Our DFT code, r²SCAN single point with Bader charges (7 atoms, 576 k-points): 11 s on 16 vCPUs (AMD EPYC)."]}}